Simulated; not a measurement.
{"formula": "RuIr4", "space_group": "I4/m", "property": "relaxed structure and formation energy", "method": {"name": "r²SCAN", "program": "dft", "known_error": "On alloys and other crystals with few anions or none in our tests, it missed measured formation enthalpies by 0.05 eV per atom and volumes by 1.5% on average. Its competing phases and elements may have used any of our builds. Put on one zero, their energies agreed within 0.13 meV per atom in nine of ten, but about one magnetic run in fifty ended in another state."}, "notes": ["A learned potential took the relaxation's first steps, and DFT finished it. No distortion of lower symmetry was looked for, except any that an order of spins or orbitals brings, so the crystal may be unstable against one.", "The values with spin–orbit coupling rest on a further run, with no atom moved. All the others leave it out.", "The hull is built from a list of measured and predicted phases of these elements, in the same method. Most of those were relaxed by a learned potential and then loosely by DFT, which in a few left the potential's cell as it was.", "In our tests the cohesive energies of 22 transition metals missed by 0.4 eV per atom on average, and a compound carries its elements' errors in proportion.", "The states at the Fermi level are averaged over about 0.1 eV.", "The formation energy is relative to hcp Ru and fcc Ir."], "structure": {"cell": {"a": 6.058, "c": 3.83}, "sites": [["Ru", "2a", 0, 0, 0], ["Ir", "8h", 0.2012, 0.3986, 0]], "relaxed_in": "r²SCAN", "before_relaxation": {"source": "a calculated one from the Alexandria database", "space_group": "I4/m", "cell": {"a": 6.103, "c": 3.862}, "sites": [["Ru", "2a", 0, 0, 0], ["Ir", "8h", 0.2009, 0.3988, 0]]}}, "values": {"formation_energy_eV_per_atom": -0.031, "energy_above_hull_meV_per_atom": 8, "cohesive_energy_eV_per_atom": 6.99, "band_gap_eV": 0.0, "states_at_fermi_level_per_eV_per_atom": 0.83, "unenhanced_sommerfeld_coefficient_mJ_per_K2_per_mol_of_atoms": 1.97, "density_g_per_cm3": 20.56, "volume_Å3_per_atom": 14.05, "magnetic_order": "none", "formation_energy_with_spin_orbit_eV_per_atom": -0.039, "band_gap_with_spin_orbit_eV": 0.0, "states_at_fermi_level_with_spin_orbit_per_eV_per_atom": 0.85, "dimensions_of_bonding": 3, "is_polar": false, "nearest_neighbours_Å": {"Ir–Ir": 2.69, "Ru–Ir": 2.7}, "neighbours": {"Ru": "12 Ir (4 at 2.70 and 8 at 2.71 Å) [cuboctahedron]", "Ir": "9 Ir at 2.69 to 2.73 Å and 3 Ru (1 at 2.70 and 2 at 2.71 Å) [cuboctahedron]"}, "shortest_distances_of_other_pairs_Å": {"Ru–Ru": 3.83}, "lowest_mixture_of_other_formulas": [{"formula": "RuIr5", "space_group": "Cmmm", "share_of_atoms": 0.9, "formation_energy_eV_per_atom": -0.038, "structure_is_from": "Alexandria"}, {"formula": "RuIr", "space_group": "Pmma", "share_of_atoms": 0.1, "formation_energy_eV_per_atom": -0.052, "structure_is_from": "our own calculations"}], "energy_above_that_mixture_meV_per_atom": 8}, "notes_on_the_results": {"notes": ["Another structure of this formula, one built by analogy with a form of RuRh₄, in space group R-3m, lies 20 meV per atom above the crystal.", "The relaxed crystal is itself among the listed phases, one from Alexandria.", "No lower state came from starting with parallel or opposed spins."]}, "run_times": {"relaxation_and_ground_state": ["The learned potential PET-MAD, first guess at the structure, which DFT may not use (5 atoms): 11 s on 4 vCPUs (Intel Xeon).", "r²SCAN single point, 13 runs: from 4 s (5 atoms, 160 k-points, spin-polarised) to 25 s (5 atoms, 500 k-points, spin-polarised, light settings) on 4 vCPUs, summing to 2.0 min.", "r²SCAN single point, 2 runs (10 atoms, 324 k-points, spin-polarised, light settings): 8 to 11 s each on 16 vCPUs (AMD EPYC).", "r²SCAN relaxation (5 atoms, 648 k-points, 5 steps): 9 s on 4 vCPUs (Intel Xeon 6975P-C).", "r²SCAN single point with band energies (5 atoms, 640 k-points, bands at 411 k-points): 11 s on 4 vCPUs (Intel Xeon 6975P-C).", "r²SCAN single point with density of states (5 atoms, 360 k-points, 2,880-point k-mesh for the density of states): 25 s on 4 vCPUs (Intel Xeon Platinum 8175M).", "r²SCAN+SOC single point with density of states (5 atoms, 360 k-points, 2,880-point k-mesh for the density of states): 40 s on 4 vCPUs (Intel Xeon 6975P-C).", "Together these used 20 vCPU-minutes."]}}